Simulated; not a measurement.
{"material": "amorphous Ga₀.₉Si₀.₁O₁.₅₅ on monolayer MoTe₂", "family": "amorphous insulators on monolayer channels", "design": {"channel": "MoTe2", "host": "Ga", "guest": "Si", "share": 0.1, "nitrogen": 0}, "what": "one periodic stack of amorphous Ga₀.₉Si₀.₁O₁.₅₅ and monolayer MoTe₂, with two interfaces", "formula": "Ga60Mo12H8O108Si7Te24", "method": "A stack is periodic, with one perfect trigonal prismatic sheet of 12 formula units between the two faces of a film of the insulator. The film was melted and quenched alone by the learned potential PET-MAD, with every mass set to 25 u, and four hydrogens on each face, which extra anions balance (two H₂O in an oxide). Restraints kept it within 21 Å, the anions apart, and each hydrogen on an anion near its face. That potential, with D3's dispersion, laid the sheet on the film and set the stack's height. Then r²SCAN+rVV10 relaxed its atoms for up to about eight steps at Γ, and r²SCAN at one other k-point lined up the sheet and the film's middle by the potentials at their atoms. The insulator's edges are medians over 6 cells of the glass alone, which PET-MAD quenched and r²SCAN relaxed. They are from PBE0 with 1/ε∞ of exact exchange, in one snapshot of PET-MAD's zero-point and 300 K vibrations. The sheet is cut from the 2H crystal, as r²SCAN+rVV10 relaxes that. Its edges are the free sheet's in HSE06, each moved as spin–orbit coupling moves r²SCAN's. The code is our DFT code, but for the crystal, the spin–orbit shifts and the glass's ε∞, which are VASP's.", "check_against_measurements": {"summary": "This method failed its check, against 20 barriers for holes by photoemission on MoS₂ and WS₂ of one or more layers. A change of insulator was 1.31 eV off (root mean square), where 0.5 was allowed and predicting no change gives 1.28. The values were 1.0 eV off, and the worst, one each of TiO₂ and ZnO, 2.5 eV. Three changes of channel on silica were 0.95 eV off, against 0.57. Six conduction edges by internal photoemission were from 0.4 eV too low to 1.4 eV too high. These figures are from before hydrogen was tethered to the anions in the melt. The channel's gap, which the barrier for electrons subtracts, is unchecked, as are the density, the permittivity and the bonds.", "properties": {}}, "caveats": ["The barriers rest on the dipoles of the film's faces, which the potential and the assumed amount of hydrogen set, and the standard errors leave that out. The potential feels no long-range field, and nothing keeps a film unpolarised. So a stack's barriers are for the film's middle, between faces whose own can differ by 2 eV. An insulator that is grown on a sheet may meet it quite differently, and its screening of the sheet's gap isn't included.", "A stack has a gap if r²SCAN gives it over 0.3 eV at its one k-point. The others are averaged in, and the mean is unsound if they are the majority.", "By our own rule, a cell is partly crystallised if its cations' strongest Bragg peak is over half a perfect crystal's. Glassy ones have 0.15 to 0.4 of it, and some lie between.", "The hybrid's gaps of these glasses can miss those of real films by about 2 eV either way. Silica's is 9.9 eV against a measured 8.9 (Afanas'ev and Stesmans, 2000).", "The quick quench leaves defects in some films, such as molecules of water, or silicon with under four anions."], "this_stack": {"electron_barrier_ev": 0.118, "hole_barrier_ev": 3.673, "r2scan_gap_at_one_k_point_ev": 1.234}, "mean_of_all_stacks": {"electron_barrier_ev": -0.039, "hole_barrier_ev": 3.83, "percent_with_a_gap": 93.75}, "partly_crystallised": false, "strongest_bragg_peak_of_the_cations": 0.275, "closest_pair_across_without_hydrogen": {"atoms": "Te–O", "angstrom": 2.97}, "hydrogens_on_no_anion": 0, "oxygens_with_two_or_more_hydrogens": 0, "silicons_with_under_four_anions": 0, "quench_ps": 15.0, "structure_from_learned_potential": {"lattice_angstrom": [[12.271, 0.0, 0.0], [-6.135, 10.627, 0.0], [0.0, 0.0, 26.118]], "sites_fractional": [["Mo", 0.1356, 0.6706, 0.0686], ["Te", 0.8013, 0.3378, 0.998], ["Te", 0.8035, 0.3405, 0.1357], ["Mo", 0.302, 0.0045, 0.0693], ["Te", 0.9705, 0.6729, 0.9991], ["Te", 0.9684, 0.6705, 0.1368], ["Mo", 0.1356, 0.1712, 0.0674], ["Te", 0.8049, 0.8401, 0.9974], ["Te", 0.7991, 0.8365, 0.1348], ["Mo", 0.3012, 0.504, 0.0666], ["Te", 0.9702, 0.1723, 0.9978], ["Te", 0.969, 0.1727, 0.1357], ["Mo", 0.4685, 0.8379, 0.0678], ["Te", 0.1355, 0.506, 0.9979], ["Te", 0.1351, 0.5028, 0.1365], ["Mo", 0.4677, 0.3381, 0.0673], ["Te", 0.1352, 0.0027, 0.0], ["Te", 0.1347, 0.0051, 0.1373], ["Mo", 0.6344, 0.6735, 0.0645], ["Te", 0.3017, 0.3369, 0.9978], ["Te", 0.3019, 0.3382, 0.1361], ["Mo", 0.8026, 0.0056, 0.0667], ["Te", 0.4659, 0.6718, 0.9969], ["Te", 0.4684, 0.6702, 0.1348], ["Mo", 0.6369, 0.1723, 0.0683], ["Te", 0.3011, 0.8371, 0.0002], ["Te", 0.3027, 0.8377, 0.1375], ["Mo", 0.8029, 0.5057, 0.0667], ["Te", 0.469, 0.17, 0.001], ["Te", 0.4703, 0.1738, 0.1373], ["Mo", 0.9685, 0.8377, 0.0682], ["Te", 0.6345, 0.5039, 0.9973], ["Te", 0.6358, 0.5092, 0.133], ["Mo", 0.969, 0.339, 0.0668], ["Te", 0.6339, 0.0046, 0.9986], ["Te", 0.6366, 0.0051, 0.1364], ["O", 0.6973, 0.8948, 0.6039], ["O", 0.625, 0.8267, 0.8224], ["O", 0.6456, 0.2769, 0.5648], ["O", 0.8285, 0.1576, 0.3203], ["Ga", 0.9247, 0.2743, 0.648], ["Ga", 0.4467, 0.5658, 0.3114], ["Ga", 0.5561, 0.331, 0.4363], ["Ga", 0.7835, 0.0631, 0.5708], ["Ga", 0.7973, 0.938, 0.8173], ["O", 0.9128, 0.6785, 0.7851], ["Ga", 0.7298, 0.8603, 0.6693], ["Ga", 0.0565, 0.1735, 0.8196], ["O", 0.6342, 0.0553, 0.5302], ["O", 0.8875, 0.9723, 0.2515], ["O", 0.0121, 0.9927, 0.5607], ["Ga", 0.5751, 0.1073, 0.5883], ["Ga", 0.4005, 0.7281, 0.4792], ["Ga", 0.7875, 0.6983, 0.7558], ["O", 0.8395, 0.7066, 0.2547], ["O", 0.0514, 0.3117, 0.2837], ["O", 0.4986, 0.0256, 0.3667], ["Ga", 0.8103, 0.1915, 0.8149], ["Ga", 0.0276, 0.3837, 0.749], ["Ga", 0.3228, 0.6395, 0.7531], ["O", 0.3479, 0.6404, 0.5399], ["O", 0.1525, 0.5513, 0.7589], ["O", 0.7198, 0.4628, 0.86], ["O", 0.4638, 0.0947, 0.4579], ["O", 0.6922, 0.3023, 0.4444], ["O", 0.8723, 0.3038, 0.7111], ["Ga", 0.5287, 0.7698, 0.5756], ["Ga", 0.4808, 0.1511, 0.3343], ["Ga", 0.5785, 0.7899, 0.3727], ["Si", 0.3535, 0.5691, 0.6476], ["Ga", 0.7056, 0.5665, 0.6534], ["O", 0.0757, 0.3897, 0.4371], ["O", 0.7965, 0.5007, 0.6905], ["O", 0.5646, 0.7911, 0.5075], ["O", 0.3344, 0.8988, 0.887], ["O", 0.7224, 0.8456, 0.4184], ["O", 0.6621, 0.4068, 0.2292], ["O", 0.2062, 0.9178, 0.6079], ["Ga", 0.8028, 0.613, 0.5511], ["Ga", 0.4645, 0.2853, 0.6889], ["O", 0.0795, 0.8813, 0.2906], ["O", 0.9366, 0.4247, 0.6147], ["O", 0.6328, 0.5724, 0.7786], ["O", 0.1536, 0.5646, 0.366], ["Ga", 0.6694, 0.0849, 0.3581], ["O", 0.862, 0.7424, 0.3707], ["O", 0.9859, 0.2783, 0.8058], ["O", 0.1813, 0.696, 0.5768], ["O", 0.2542, 0.1668, 0.4542], ["Si", 0.5177, 0.1083, 0.7099], ["O", 0.9892, 0.9618, 0.4616], ["O", 0.3084, 0.0659, 0.8072], ["O", 0.1866, 0.7869, 0.7957], ["O", 0.9271, 0.3865, 0.3506], ["O", 0.4925, 0.3292, 0.8252], ["O", 0.6505, 0.2294, 0.324], ["O", 0.8837, 0.2896, 0.5073], ["Ga", 0.1968, 0.2687, 0.7001], ["O", 0.6452, 0.5145, 0.5856], ["O", 0.9458, 0.1624, 0.6063], ["O", 0.8604, 0.3466, 0.2567], ["O", 0.8626, 0.8704, 0.7704], ["O", 0.5387, 0.1537, 0.8807], ["Ga", 0.4491, 0.861, 0.6701], ["O", 0.5543, 0.4586, 0.687], ["Ga", 0.3562, 0.0488, 0.8741], ["O", 0.3822, 0.1069, 0.7064], ["O", 0.2701, 0.8333, 0.3797], ["O", 0.6625, 0.9318, 0.3299], ["O", 0.8102, 0.9945, 0.5119], ["Ga", 0.2924, 0.7203, 0.3419], ["Ga", 0.1135, 0.1129, 0.5005], ["Ga", 0.2833, 0.0947, 0.6078], ["O", 0.7062, 0.0783, 0.4283], ["O", 0.2546, 0.7849, 0.2832], ["O", 0.0748, 0.3143, 0.6938], ["O", 0.4148, 0.5723, 0.7814], ["O", 0.0039, 0.6063, 0.8801], ["O", 0.2238, 0.5138, 0.616], ["O", 0.1775, 0.146, 0.65], ["Ga", 0.5926, 0.5032, 0.8437], ["O", 0.8375, 0.4942, 0.5236], ["Ga", 0.3077, 0.7785, 0.8417], ["Ga", 0.323, 0.2259, 0.8037], ["O", 0.7572, 0.1601, 0.8817], ["Ga", 0.2423, 0.9191, 0.3225], ["O", 0.1171, 0.9097, 0.7193], ["O", 0.5014, 0.8429, 0.4226], ["O", 0.5391, 0.0493, 0.6578], ["Si", 0.209, 0.5818, 0.5646], ["O", 0.8043, 0.7273, 0.5096], ["O", 0.3368, 0.4422, 0.2714], ["Si", 0.9231, 0.304, 0.3007], ["O", 0.5694, 0.6088, 0.2529], ["O", 0.3164, 0.5985, 0.4351], ["Ga", 0.0172, 0.0675, 0.6208], ["O", 0.9106, 0.963, 0.6729], ["O", 0.4524, 0.2603, 0.379], ["O", 0.3063, 0.139, 0.9118], ["O", 0.5426, 0.5865, 0.8828], ["Ga", 0.3659, 0.1364, 0.5006], ["O", 0.9562, 0.5578, 0.418], ["Ga", 0.8866, 0.8865, 0.4073], ["Ga", 0.7751, 0.3699, 0.733], ["O", 0.5776, 0.6313, 0.3596], ["Ga", 0.0067, 0.97, 0.7297], ["O", 0.335, 0.4581, 0.6869], ["Ga", 0.1614, 0.8293, 0.6659], ["O", 0.4432, 0.855, 0.5989], ["O", 0.3515, 0.3031, 0.7388], ["O", 0.1872, 0.9997, 0.3725], ["Ga", 0.2751, 0.171, 0.3864], ["Ga", 0.0867, 0.0193, 0.3225], ["O", 0.9268, 0.4814, 0.7775], ["O", 0.7244, 0.2761, 0.7962], ["O", 0.7324, 0.7118, 0.6891], ["Ga", 0.6731, 0.9286, 0.4667], ["Ga", 0.2684, 0.9447, 0.7559], ["Si", 0.0344, 0.3401, 0.4967], ["O", 0.2452, 0.1289, 0.5443], ["O", 0.3589, 0.6808, 0.685], ["Si", 0.2027, 0.4857, 0.4072], ["O", 0.4275, 0.7028, 0.3286], ["O", 0.6064, 0.2629, 0.7085], ["Ga", 0.8806, 0.8922, 0.5195], ["Ga", 0.4037, 0.9318, 0.4257], ["O", 0.31, 0.8672, 0.7008], ["Si", 0.0029, 0.5347, 0.3643], ["Ga", 0.6843, 0.5525, 0.2552], ["Ga", 0.3106, 0.8643, 0.561], ["O", 0.2152, 0.2448, 0.8443], ["O", 0.7622, 0.1856, 0.607], ["Ga", 0.7307, 0.3645, 0.2816], ["O", 0.5979, 0.8713, 0.7031], ["O", 0.754, 0.0432, 0.7798], ["Ga", 0.0612, 0.648, 0.7597], ["Ga", 0.8806, 0.5521, 0.8328], ["Ga", 0.9448, 0.7301, 0.312], ["Ga", 0.8169, 0.4696, 0.4547], ["Ga", 0.7044, 0.5956, 0.3746], ["Ga", 0.9349, 0.5582, 0.6454], ["O", 0.7236, 0.5096, 0.3194], ["Ga", 0.1996, 0.3382, 0.3084], ["Ga", 0.5461, 0.3503, 0.5676], ["Ga", 0.6187, 0.2922, 0.8398], ["Ga", 0.4728, 0.4978, 0.7365], ["O", 0.0633, 0.666, 0.6876], ["O", 0.0962, 0.1331, 0.7535], ["O", 0.9397, 0.9958, 0.3515], ["Ga", 0.6427, 0.149, 0.4736], ["O", 0.3401, 0.8436, 0.4899], ["O", 0.4097, 0.7968, 0.7832], ["O", 0.2566, 0.4185, 0.3706], ["Ga", 0.8259, 0.0065, 0.3085], ["O", 0.0757, 0.2377, 0.5072], ["O", 0.003, 0.6231, 0.3193], ["O", 0.9279, 0.0473, 0.8557], ["O", 0.8769, 0.6547, 0.6148], ["O", 0.4314, 0.2537, 0.6193], ["O", 0.4845, 0.3136, 0.5009], ["O", 0.525, 0.0371, 0.7596], ["Ga", 0.5811, 0.9184, 0.7706], ["O", 0.6834, 0.5016, 0.4316], ["O", 0.1047, 0.4695, 0.5299], ["O", 0.4079, 0.0535, 0.5618], ["O", 0.3442, 0.6672, 0.8713], ["Ga", 0.4831, 0.6711, 0.845], ["Ga", 0.8222, 0.3451, 0.5605], ["O", 0.4892, 0.6374, 0.6196], ["O", 0.1951, 0.1908, 0.3274], ["O", 0.3551, 0.0656, 0.2905], ["H", 0.8458, 0.7857, 0.2438], ["H", 0.8865, 0.0169, 0.2212], ["H", 0.505, 0.5584, 0.2279], ["H", 0.3198, 0.8201, 0.2575], ["H", 0.5957, 0.1198, 0.8862], ["H", 0.047, 0.6969, 0.8813], ["H", 0.7998, 0.1214, 0.8982], ["H", 0.2551, 0.167, 0.8933]]}, "structure_after_r2scan": {"lattice_angstrom": [[12.271, 0.0, 0.0], [-6.135, 10.627, 0.0], [0.0, 0.0, 26.118]], "sites_fractional": [["Mo", 0.134, 0.6758, 0.0701], ["Te", 0.7968, 0.3432, 0.9995], ["Te", 0.799, 0.3458, 0.1384], ["Mo", 0.2954, 0.008, 0.071], ["Te", 0.9663, 0.6779, 0.0017], ["Te", 0.9655, 0.6759, 0.1372], ["Mo", 0.1328, 0.177, 0.0691], ["Te", 0.7991, 0.8458, 0.9988], ["Te", 0.7957, 0.8433, 0.1376], ["Mo", 0.2951, 0.5067, 0.0687], ["Te", 0.9646, 0.1778, 0.0009], ["Te", 0.9641, 0.1774, 0.1371], ["Mo", 0.4637, 0.845, 0.07], ["Te", 0.131, 0.5102, 0.9994], ["Te", 0.1314, 0.5086, 0.139], ["Mo", 0.4617, 0.3436, 0.0696], ["Te", 0.1304, 0.0083, 0.001], ["Te", 0.1294, 0.0102, 0.1392], ["Mo", 0.6319, 0.6806, 0.0671], ["Te", 0.2974, 0.3423, 0.9992], ["Te", 0.2962, 0.3426, 0.1389], ["Mo", 0.7961, 0.0089, 0.069], ["Te", 0.4618, 0.6779, 0.9997], ["Te", 0.4629, 0.6752, 0.1364], ["Mo", 0.6338, 0.1784, 0.0705], ["Te", 0.297, 0.8431, 0.0015], ["Te", 0.2978, 0.8429, 0.1397], ["Mo", 0.7974, 0.5087, 0.0686], ["Te", 0.4647, 0.1755, 0.0034], ["Te", 0.4645, 0.1779, 0.1391], ["Mo", 0.9631, 0.8447, 0.0696], ["Te", 0.6297, 0.5094, 0.9998], ["Te", 0.6322, 0.5154, 0.1347], ["Mo", 0.9642, 0.3462, 0.0691], ["Te", 0.6293, 0.0102, 0.0009], ["Te", 0.6319, 0.0109, 0.1391], ["O", 0.6983, 0.8944, 0.6035], ["O", 0.6253, 0.8265, 0.8221], ["O", 0.6448, 0.2754, 0.5656], ["O", 0.8309, 0.1607, 0.3214], ["Ga", 0.9248, 0.2733, 0.6478], ["Ga", 0.4529, 0.5719, 0.3072], ["Ga", 0.5532, 0.3251, 0.4341], ["Ga", 0.7843, 0.0629, 0.57], ["Ga", 0.7974, 0.9381, 0.8174], ["O", 0.9133, 0.677, 0.7843], ["Ga", 0.7307, 0.8603, 0.6692], ["Ga", 0.058, 0.1752, 0.8185], ["O", 0.634, 0.0537, 0.5302], ["O", 0.9465, 0.0169, 0.2616], ["O", 0.0118, 0.9903, 0.5614], ["Ga", 0.5749, 0.1057, 0.5879], ["Ga", 0.4022, 0.7235, 0.4787], ["Ga", 0.7883, 0.6975, 0.7552], ["O", 0.8376, 0.6918, 0.252], ["O", 0.0528, 0.3157, 0.2843], ["O", 0.4991, 0.0185, 0.3654], ["Ga", 0.812, 0.1933, 0.8146], ["Ga", 0.0282, 0.3856, 0.7484], ["Ga", 0.3245, 0.6403, 0.7544], ["O", 0.3488, 0.6383, 0.54], ["O", 0.1539, 0.553, 0.7573], ["O", 0.7233, 0.4657, 0.8597], ["O", 0.4627, 0.0884, 0.4567], ["O", 0.69, 0.2974, 0.4446], ["O", 0.8724, 0.3035, 0.7104], ["Ga", 0.5298, 0.7691, 0.5758], ["Ga", 0.4782, 0.1429, 0.3332], ["Ga", 0.5822, 0.7886, 0.3715], ["Si", 0.3554, 0.5699, 0.6487], ["Ga", 0.7047, 0.5651, 0.6527], ["O", 0.0741, 0.3916, 0.4391], ["O", 0.7964, 0.5005, 0.69], ["O", 0.5657, 0.7899, 0.5077], ["O", 0.3406, 0.9007, 0.8858], ["O", 0.7241, 0.8416, 0.4183], ["O", 0.6455, 0.3896, 0.2297], ["O", 0.2066, 0.9169, 0.607], ["Ga", 0.8008, 0.609, 0.5503], ["Ga", 0.464, 0.2844, 0.6881], ["O", 0.0736, 0.8741, 0.2873], ["O", 0.935, 0.4235, 0.6147], ["O", 0.6343, 0.5713, 0.7779], ["O", 0.1562, 0.5648, 0.3679], ["Ga", 0.6706, 0.0838, 0.3573], ["O", 0.8602, 0.7376, 0.369], ["O", 0.9867, 0.2789, 0.8045], ["O", 0.182, 0.6948, 0.5756], ["O", 0.251, 0.1561, 0.4518], ["Si", 0.5189, 0.109, 0.7092], ["O", 0.9894, 0.9546, 0.4631], ["O", 0.3107, 0.0667, 0.8066], ["O", 0.1882, 0.789, 0.7937], ["O", 0.9296, 0.3863, 0.3535], ["O", 0.4964, 0.3313, 0.8249], ["O", 0.6489, 0.2261, 0.3252], ["O", 0.8842, 0.2847, 0.5091], ["Ga", 0.1972, 0.2676, 0.7001], ["O", 0.644, 0.5112, 0.5849], ["O", 0.9469, 0.1628, 0.6056], ["O", 0.8604, 0.3511, 0.2594], ["O", 0.8615, 0.8693, 0.7697], ["O", 0.539, 0.1542, 0.8807], ["Ga", 0.4497, 0.8609, 0.6702], ["O", 0.554, 0.4575, 0.6862], ["Ga", 0.3567, 0.0488, 0.8744], ["O", 0.3831, 0.1069, 0.7056], ["O", 0.2688, 0.8307, 0.3789], ["O", 0.6704, 0.9318, 0.3289], ["O", 0.811, 0.9929, 0.5116], ["Ga", 0.2925, 0.7191, 0.3404], ["Ga", 0.1134, 0.1077, 0.4993], ["Ga", 0.2832, 0.0931, 0.6066], ["O", 0.7048, 0.0736, 0.4278], ["O", 0.2478, 0.7789, 0.2831], ["O", 0.0761, 0.3149, 0.6932], ["O", 0.417, 0.5725, 0.781], ["O", 0.0165, 0.5955, 0.8731], ["O", 0.2257, 0.5166, 0.6174], ["O", 0.1789, 0.1473, 0.6488], ["Ga", 0.5952, 0.5048, 0.8438], ["O", 0.8342, 0.4897, 0.5227], ["Ga", 0.3048, 0.7781, 0.8408], ["Ga", 0.3273, 0.2273, 0.8047], ["O", 0.7592, 0.165, 0.881], ["Ga", 0.2326, 0.9128, 0.3213], ["O", 0.118, 0.9115, 0.7181], ["O", 0.5023, 0.8376, 0.4218], ["O", 0.5389, 0.0485, 0.657], ["Si", 0.2101, 0.5801, 0.565], ["O", 0.8008, 0.7244, 0.51], ["O", 0.3374, 0.4432, 0.2723], ["Si", 0.9251, 0.3081, 0.3021], ["O", 0.5804, 0.6233, 0.2535], ["O", 0.3195, 0.591, 0.436], ["Ga", 0.018, 0.0682, 0.6207], ["O", 0.9108, 0.9634, 0.6725], ["O", 0.4469, 0.2497, 0.3783], ["O", 0.312, 0.1457, 0.9098], ["O", 0.5462, 0.5898, 0.8824], ["Ga", 0.3644, 0.1321, 0.4985], ["O", 0.9571, 0.5575, 0.4201], ["Ga", 0.8893, 0.8804, 0.4077], ["Ga", 0.7751, 0.3696, 0.7325], ["O", 0.5769, 0.6291, 0.3585], ["Ga", 0.006, 0.9692, 0.7296], ["O", 0.3354, 0.457, 0.6872], ["Ga", 0.162, 0.8301, 0.6654], ["O", 0.4437, 0.8535, 0.5988], ["O", 0.3533, 0.3024, 0.7389], ["O", 0.1732, 0.9918, 0.3684], ["Ga", 0.2672, 0.161, 0.3832], ["Ga", 0.0767, 0.0175, 0.3142], ["O", 0.9287, 0.4817, 0.7756], ["O", 0.7253, 0.2779, 0.7959], ["O", 0.7339, 0.7115, 0.6881], ["Ga", 0.6751, 0.9248, 0.4658], ["Ga", 0.2689, 0.946, 0.7552], ["Si", 0.0347, 0.3366, 0.4977], ["O", 0.2455, 0.1267, 0.543], ["O", 0.3629, 0.682, 0.6861], ["Si", 0.2018, 0.4816, 0.4082], ["O", 0.4296, 0.7046, 0.3277], ["O", 0.6076, 0.2633, 0.7069], ["Ga", 0.8804, 0.8894, 0.5203], ["Ga", 0.4035, 0.9258, 0.4244], ["O", 0.3107, 0.8683, 0.6996], ["Si", 0.0053, 0.5346, 0.3665], ["Ga", 0.6765, 0.5434, 0.249], ["Ga", 0.3124, 0.8625, 0.56], ["O", 0.217, 0.2489, 0.8421], ["O", 0.7618, 0.1833, 0.6073], ["Ga", 0.7252, 0.3612, 0.282], ["O", 0.6004, 0.8731, 0.7026], ["O", 0.7545, 0.044, 0.78], ["Ga", 0.0621, 0.6496, 0.759], ["Ga", 0.8836, 0.5504, 0.8321], ["Ga", 0.9417, 0.7237, 0.3098], ["Ga", 0.8134, 0.4652, 0.4535], ["Ga", 0.7022, 0.5914, 0.3719], ["Ga", 0.9349, 0.5579, 0.6452], ["O", 0.7195, 0.5076, 0.3159], ["Ga", 0.2003, 0.3373, 0.3086], ["Ga", 0.544, 0.3473, 0.5664], ["Ga", 0.622, 0.2939, 0.8413], ["Ga", 0.4732, 0.4953, 0.7367], ["O", 0.0628, 0.6671, 0.6869], ["O", 0.0958, 0.1331, 0.7521], ["O", 0.9429, 0.9967, 0.356], ["Ga", 0.6397, 0.143, 0.4727], ["O", 0.3419, 0.8394, 0.4892], ["O", 0.4109, 0.7997, 0.7822], ["O", 0.2466, 0.4055, 0.3729], ["Ga", 0.8378, 0.0151, 0.3119], ["O", 0.0771, 0.234, 0.5058], ["O", 0.0042, 0.6217, 0.3214], ["O", 0.9313, 0.0471, 0.854], ["O", 0.8762, 0.6523, 0.6136], ["O", 0.4304, 0.2521, 0.6183], ["O", 0.4842, 0.3083, 0.4994], ["O", 0.5272, 0.0382, 0.7587], ["Ga", 0.5824, 0.9192, 0.7705], ["O", 0.6811, 0.4953, 0.4286], ["O", 0.1053, 0.464, 0.5322], ["O", 0.4083, 0.0511, 0.5606], ["O", 0.3386, 0.6615, 0.8668], ["Ga", 0.4833, 0.6709, 0.8452], ["Ga", 0.8211, 0.3429, 0.5605], ["O", 0.4904, 0.637, 0.62], ["O", 0.1942, 0.1875, 0.3238], ["O", 0.3511, 0.058, 0.2904], ["H", 0.8628, 0.7621, 0.2289], ["H", 0.9654, 0.0699, 0.2315], ["H", 0.5373, 0.6163, 0.2213], ["H", 0.3009, 0.8074, 0.2531], ["H", 0.5949, 0.1197, 0.8878], ["H", 0.0164, 0.6411, 0.9033], ["H", 0.8086, 0.1405, 0.9017], ["H", 0.2517, 0.1648, 0.8936]]}, "definitions": "The barrier for holes is the channel's valence edge less the insulator's, and that for electrons is the insulator's conduction edge less the channel's. By our own rule, the glass's valence edge passes over one filled level for every 20 anions, which in oxides usually puts it 0.2 to 0.7 eV under the highest, and with nitrogen can put it further. Its conduction edge passes over up to as many empty levels that are spread over fewer than ten atoms.", "run_times": ["r²SCAN and HSE06 on the channel in our DFT code, 2 runs (3 to 12 atoms): 17 to 235 s each on 16 vCPUs (AMD EPYC, Intel Xeon).", "melt, quench and vibrations of the glass with PET-MAD, 6 runs (125 atoms): 2,671 to 3,158 s each on 4 vCPUs (AMD EPYC).", "r²SCAN relaxation of the glass in our DFT code, 6 runs (125 atoms): 157 to 601 s each on 16 vCPUs (AMD EPYC, Intel Xeon).", "levels of the glass in our DFT code, once with HSE06 and twice with dielectric-dependent PBE0, 6 runs (125 atoms): 372 to 672 s each on 16 vCPUs (AMD EPYC).", "melt and quench of the film with PET-MAD, 16 runs (183 atoms): 2,686 to 5,617 s each on 4 vCPUs (AMD EPYC).", "relaxation of the sheet on the film with PET-MAD and D3, 16 runs (219 atoms): 542 to 863 s each on 4 vCPUs (AMD EPYC).", "r²SCAN+rVV10 relaxation of the stack in our DFT code, 16 runs (219 atoms): 113 to 386 s each on 16 vCPUs (AMD EPYC, Intel Xeon)."]}